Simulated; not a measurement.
{"stack_from_the_bottom_up": "NiSi(010) | RhAl(110)", "subject": "The electrical resistance and the adhesion of a clean, sharp join of two conductors, as at the floor of a via in a chip's wiring.", "series": ["Sharp joins with NiSi(010) (what changes is the other conductor, and with it the match of the lattices)", "Sharp joins with RhAl(110) (what changes is the other conductor, and with it the match of the lattices)"], "method": {"structure": "Plane-wave PAW r²SCAN in our DFT code, at 0 K, with a smooth cutoff centred on 480 eV and no spin–orbit coupling. The slab has 202 atoms and 113 Å², with vacuum beyond it and a dipole correction. Its crystals share one plane lattice, at which each bulk was relaxed along the normal. Each lead's outer planes keep that bulk's spacing, and the upper ones move as one block. The rest was relaxed with 8 k-points in the plane and 0.2 eV of Gaussian smearing, without spin.", "search": "The learned potentials PET-MAD-XS and PET-MAD proposed forms, in 360 relaxations and short anneals. Those varied each crystal's translation and twin, and the number of each lead's atoms at its face (by whole formula units), which come from or go to its bulk. 2 of 2 independent searches ended within 0.01 J/m² of PET-MAD's lowest. r²SCAN relaxed 6 forms, and the lowest that kept both leads' crystals whole is given. The faces, their terminations and orientation, and the repeat were chosen, and not searched. The interfaces were kept sharp, so mixing and reaction weren't tried.", "resistance": "Landauer transmission at zero bias between two semi-infinite perfect crystals, from plane-wave PAW DFT in our DFT code, in r²SCAN, PBEsol and LAK (the meta-GGA of Lebeda, Aschebrock and Kümmel), all on one structure. The junction's potential comes from a slab of 388 atoms, with about 15 Å or more of each crystal, k-points that span 38 Å or more, a Gaussian smearing of 0.1 eV and no search for lower electronic states. Each crystal's potential comes from a bulk run of its own. The plane waves fade out smoothly around 480 eV in r²SCAN, 360 eV in PBEsol and 570 eV in LAK. The conductance per area, G, is averaged over the electrons' energies at 300 K, with the atoms at rest, and is summed over 42 inequivalent k-points in r²SCAN, on a fixed mesh of 10×8. With G₁ and G₂ the perfect crystals' ballistic conductances, the specific resistance is 1/G − (1/G₁ + 1/G₂)/2, a formula that takes the arriving electrons' directions to be randomised. 1 fΩ m² is 10⁻¹⁵ Ω m².", "adhesion": "The work of adhesion parts two materials. A bare lead is left with a perfect, pure face, for which any atoms come from or go to its bulk. Each half keeps the stack's plane lattice, and was shaken and relaxed by r²SCAN, with no search for reconstructions. The energies are single points with 16 k-points and 0.15 eV of smearing, extrapolated to none, each with a search for lower electronic states, which tries other magnetic orders in r²SCAN only. PBEsol and RPBE use r²SCAN's structures, scaled evenly to their own mean volume of the two leads."}, "checks_and_errors": {"resistance": "This method missed its lab check. On sharp joins of 27 pairs of elemental metals, the main method differed from the resistances measured in cold, mostly sputtered multilayers by a factor of 1.8 on average, with 16 too high, and several off by over threefold. A magnet counted by a quarter of the sum of its two spins' resistances. Without the 4 pairs that mix most in those samples the mean factor was 1.6. Where two pairs' measurements differ by over 75%, it ordered them rightly 83% of the time. Through a layer of h-BN it was many orders of magnitude under the one measurement, whose transferred sheet may not have been in clean contact. We found no usable measurement for a conducting liner, a residue or a compound's join. As a second code, SIESTA with TBtrans repeated 88 of our smaller junctions in PBEsol, on the same structures and by the same formula. Of those, 53 had a liner or residue, and 81 were drawn at random. It gave no result on 2 more. It hadn't finished 2 more. Our DFT code's whole resistance differed from SIESTA's by a median 1.9%, and by at most 17%.", "adhesion": "Works of adhesion missed our lab check, on 12 similar pairs, nearly all with Cu. Clean cells at 0 K differed from the measurements, most of which were made hot, by 99% of their size on average (10 too high).", "our_tests_of_these_stacks": "In 12 stacks, longer leads with refined k-points moved the resistance by under 4%, but by 9% through graphene. In eight, denser k-points moved the work by under 1%. Relaxing 4 Å more of each lead moved the work by up to 3%, and the resistance by up to 4% in six joins and by 5, 9 and 21% through three crystalline films. In 12 joins drawn at random, a search of twice the effort from another seed found a form over 0.01 J/m² lower once, by 0.02 J/m². Another orientation can change both values far more. ", "limits": "A real join is often rough, mixed or contaminated. A small repeat has no widely spaced misfit dislocations, and fixes the crystals' orientation and strain."}, "layers_in_r²SCAN": {"lower NiSi": {"crystal": "MnP type", "axes_of_its_indices_A": [5.1, 3.3, 5.6], "surface_cells": 4, "principal_strains_in_the_plane_percent": [1.6, -2.0], "strain_along_the_normal_percent": 0.5}, "upper RhAl": {"crystal": "CsCl type", "surface_cells": 9, "principal_strains_in_the_plane_percent": [2.1, -1.6], "strain_along_the_normal_percent": -0.3, "least_angle_between_its_closest_rows_and_those_of_the_crystal_below_deg": 9}, "atoms_added_to_the_lower_and_the_upper_lead's_perfect_face": [0, 0]}, "resistance": {"by_method": {"r²SCAN": {"specific_resistance_fOhm_m2": 2.48, "conductance_per_fOhm_m2": 0.2149, "perfect_crystal's_ballistic_conductance_per_fOhm_m2": {"lower NiSi": 0.55, "upper RhAl": 0.396}, "percent_of_channels_reflected": {"lower NiSi": 61.0, "upper RhAl": 45.8}, "percent_that_must_reflect_for_want_of_a_channel_at_the_same_wavevector_of_this_cell": {"lower NiSi": 29.0, "upper RhAl": 2.0}, "change_in_the_resistance_on_every_other_k_point_percent": 2.3}, "PBEsol": {"specific_resistance_fOhm_m2": 2.39, "conductance_per_fOhm_m2": 0.2218, "perfect_crystal's_ballistic_conductance_per_fOhm_m2": {"lower NiSi": 0.564, "upper RhAl": 0.407}, "percent_of_channels_reflected": {"lower NiSi": 60.7, "upper RhAl": 45.5}, "percent_that_must_reflect_for_want_of_a_channel_at_the_same_wavevector_of_this_cell": {"lower NiSi": 29.0, "upper RhAl": 2.0}, "change_in_the_resistance_on_every_other_k_point_percent": 1.5}, "LAK": {"specific_resistance_fOhm_m2": 2.64, "conductance_per_fOhm_m2": 0.2061, "perfect_crystal's_ballistic_conductance_per_fOhm_m2": {"lower NiSi": 0.545, "upper RhAl": 0.385}, "percent_of_channels_reflected": {"lower NiSi": 62.2, "upper RhAl": 46.5}, "percent_that_must_reflect_for_want_of_a_channel_at_the_same_wavevector_of_this_cell": {"lower NiSi": 31.0, "upper RhAl": 2.0}, "change_in_the_resistance_on_every_other_k_point_percent": 4.0}}, "range_across_methods_as_percent_of_their_mean": 9.7, "what_it_adds_to_a_via_of_10_by_10_nm_in_r²SCAN_ohm": 24.8, "specific_resistance_if_the_join_scattered_every_electron_at_random_from_r²SCAN's_leads_fOhm_m2": 2.17}, "adhesion": {"lower NiSi | upper RhAl": {"work_of_adhesion_J_m2": {"r²SCAN": 3.04, "PBEsol": 3.25, "RPBE": 2.45}, "work_functions_of_the_parted_faces_in_r²SCAN_eV": {"lower half": 4.85, "upper half": 4.9}}}, "other_low_forms": [{"r²SCAN_energy_over_the_given_form_J_m2": 0.031, "r²SCAN_specific_resistance_fOhm_m2": 2.55}], "with_copper_for_comparison": {"Cu(111) | NiSi(010)": {"specific_resistance_fOhm_m2": {"r²SCAN": 0.787, "PBEsol": 0.759, "LAK": 0.808}, "work_of_adhesion_J_m2": {"r²SCAN": 2.72, "PBEsol": 2.91, "RPBE": 2.0}}}, "bonds_and_charges_in_r²SCAN": {"lower NiSi | upper RhAl": {"spacing_of_the_two_first_layers_A": 2.12, "their_ranges_of_heights_A": [0.32, 0.26], "pairs_of_the_two_materials": {"Si-Al": {"shortest_A": 2.48, "within_2.78_A": {"per_nm2": 7.1, "mean_A": 2.62}}, "Si-Rh": {"shortest_A": 2.31, "within_3.04_A": {"per_nm2": 9.7, "mean_A": 2.5}}, "Ni-Al": {"shortest_A": 2.39, "within_3.01_A": {"per_nm2": 9.7, "mean_A": 2.61}}, "Ni-Rh": {"shortest_A": 2.55, "within_3.26_A": {"per_nm2": 11.5, "mean_A": 2.8}}}, "atoms_at_the_interface": {"lower NiSi": {"Si": {"atoms": 8, "mean_bader_charge_e": 0.34}, "Ni": {"atoms": 8, "mean_bader_charge_e": -0.58}}, "upper RhAl": {"Rh": {"atoms": 9, "mean_bader_charge_e": -1.86}, "Al": {"atoms": 9, "mean_bader_charge_e": 2.03}}}}, "the leads' deeper relaxed planes": {"lower NiSi": {"Si": {"atoms": 24, "mean_bader_charge_e": 0.53}, "Ni": {"atoms": 24, "mean_bader_charge_e": -0.52}}, "upper RhAl": {"Rh": {"atoms": 18, "mean_bader_charge_e": -2.12}, "Al": {"atoms": 18, "mean_bader_charge_e": 2.13}}}, "net_bader_charge_e_per_nm2": {"lower NiSi": -1.3, "upper RhAl": 1.3}}, "structure": {"about": "The relaxed slab. Its first 48 atoms and its next 36 are perfect crystal, which the lower and the upper lead continue.", "cell_A": [[10.0503, 0.0, 0.0], [-5.2496, 11.2853, 0.0], [0.0, 0.0, 34.0]], "atoms_A": [["Si", 5.934, 1.287, 9.859], ["Si", 5.822, 6.93, 9.859], ["Si", 0.909, 1.287, 9.859], ["Si", 0.797, 6.93, 9.859], ["Si", 3.243, 10.691, 9.859], ["Si", -1.67, 5.048, 9.859], ["Si", -1.782, 10.691, 9.859], ["Si", 3.355, 5.048, 9.859], ["Ni", -0.105, 9.148, 9.859], ["Ni", 5.032, 3.505, 9.859], ["Ni", 4.92, 9.148, 9.859], ["Ni", 0.007, 3.505, 9.859], ["Ni", 2.424, 8.477, 9.859], ["Ni", 7.561, 2.835, 9.859], ["Ni", -2.601, 8.477, 9.859], ["Ni", 2.536, 2.835, 9.859], ["Si", 1.453, 9.748, 8.18], ["Si", 6.59, 4.106, 8.18], ["Si", -3.572, 9.748, 8.18], ["Si", 1.565, 4.106, 8.18], ["Si", 4.011, 7.866, 8.18], ["Si", -0.902, 2.224, 8.18], ["Si", -1.014, 7.866, 8.18], ["Si", 4.123, 2.224, 8.18], ["Ni", 7.521, 0.676, 8.18], ["Ni", -2.641, 6.319, 8.18], ["Ni", 2.496, 0.676, 8.18], ["Ni", 2.384, 6.319, 8.18], ["Ni", 0.0, 0.006, 8.18], ["Ni", -0.112, 5.649, 8.18], ["Ni", 5.025, 0.006, 8.18], ["Ni", 4.913, 5.649, 8.18], ["Si", 5.934, 1.287, 6.5], ["Si", 5.822, 6.93, 6.5], ["Si", 0.909, 1.287, 6.5], ["Si", 0.797, 6.93, 6.5], ["Si", 3.243, 10.691, 6.5], ["Si", -1.67, 5.048, 6.5], ["Si", -1.782, 10.691, 6.5], ["Si", 3.355, 5.048, 6.5], ["Ni", -0.105, 9.148, 6.5], ["Ni", 5.032, 3.505, 6.5], ["Ni", 4.92, 9.148, 6.5], ["Ni", 0.007, 3.505, 6.5], ["Ni", 2.424, 8.477, 6.5], ["Ni", 7.561, 2.835, 6.5], ["Ni", -2.601, 8.477, 6.5], ["Ni", 2.536, 2.835, 6.5], ["Rh", 0.252, 9.535, 24.948], ["Rh", 3.752, 2.011, 24.948], ["Rh", 2.002, 5.773, 24.948], ["Rh", 3.019, 10.789, 24.948], ["Rh", 6.518, 3.265, 24.948], ["Rh", 4.769, 7.027, 24.948], ["Rh", 0.985, 0.758, 24.948], ["Rh", -0.765, 4.519, 24.948], ["Rh", -2.515, 8.281, 24.948], ["Al", 6.01, 0.758, 24.948], ["Al", 4.26, 4.519, 24.948], ["Al", 2.51, 8.281, 24.948], ["Al", 8.777, 2.011, 24.948], ["Al", 7.027, 5.773, 24.948], ["Al", 5.277, 9.535, 24.948], ["Al", 1.493, 3.265, 24.948], ["Al", -0.257, 7.027, 24.948], ["Al", -2.006, 10.789, 24.948], ["Rh", 4.627, 0.131, 27.048], ["Rh", 2.877, 3.892, 27.048], ["Rh", 1.127, 7.654, 27.048], ["Rh", 7.393, 1.384, 27.048], ["Rh", 5.644, 5.146, 27.048], ["Rh", 3.894, 8.908, 27.048], ["Rh", 0.11, 2.638, 27.048], ["Rh", -1.64, 6.4, 27.048], ["Rh", -3.39, 10.162, 27.048], ["Al", 5.135, 2.638, 27.048], ["Al", 3.385, 6.4, 27.048], ["Al", 1.635, 10.162, 27.048], ["Al", 7.902, 3.892, 27.048], ["Al", 6.152, 7.654, 27.048], ["Al", 9.652, 0.131, 27.048], ["Al", 0.618, 5.146, 27.048], ["Al", -1.131, 8.908, 27.048], ["Al", 2.368, 1.384, 27.048], ["Si", 5.914, 1.281, 16.636], ["Si", 5.884, 6.688, 16.533], ["Si", 0.773, 1.438, 16.536], ["Si", 0.8, 6.993, 16.435], ["Si", 3.33, 10.604, 16.664], ["Si", -1.658, 5.156, 16.523], ["Si", -1.894, 10.652, 16.673], ["Si", 3.35, 4.935, 16.47], ["Ni", -0.064, 9.195, 16.627], ["Ni", 5.065, 3.507, 16.425], ["Ni", 5.064, 8.977, 16.536], ["Ni", -0.013, 3.623, 16.362], ["Ni", 2.488, 8.471, 16.512], ["Ni", 7.551, 2.897, 16.438], ["Ni", -2.555, 8.371, 16.648], ["Ni", 2.524, 2.795, 16.353], ["Si", 1.469, 9.747, 14.953], ["Si", 6.615, 4.141, 14.858], ["Si", -3.561, 9.689, 14.95], ["Si", 1.555, 4.139, 14.829], ["Si", 4.055, 7.841, 14.926], ["Si", -0.942, 2.216, 14.863], ["Si", -1.028, 7.946, 14.936], ["Si", 4.128, 2.158, 14.895], ["Ni", 7.493, 0.649, 14.953], ["Ni", -2.631, 6.351, 14.813], ["Ni", 2.476, 0.616, 14.935], ["Ni", 2.403, 6.325, 14.886], ["Ni", 10.037, 0.0, 14.957], ["Ni", -0.115, 5.698, 14.836], ["Ni", -0.238, 11.26, 14.943], ["Ni", 4.908, 5.629, 14.796], ["Si", 5.938, 1.251, 13.247], ["Si", 5.813, 6.966, 13.18], ["Si", 0.898, 1.251, 13.24], ["Si", 0.807, 6.966, 13.198], ["Si", 3.244, 10.706, 13.256], ["Si", -1.674, 5.039, 13.182], ["Si", -1.787, 10.691, 13.237], ["Si", 3.337, 5.029, 13.184], ["Ni", -0.09, 9.165, 13.213], ["Ni", 5.029, 3.472, 13.206], ["Ni", 4.924, 9.157, 13.229], ["Ni", -0.001, 3.497, 13.182], ["Ni", 2.444, 8.491, 13.235], ["Ni", 7.553, 2.828, 13.185], ["Ni", -2.586, 8.488, 13.201], ["Ni", 2.53, 2.811, 13.191], ["Si", 1.467, 9.747, 11.545], ["Si", 6.584, 4.11, 11.528], ["Si", -3.573, 9.753, 11.54], ["Si", 1.565, 4.106, 11.531], ["Si", 4.007, 7.884, 11.543], ["Si", -0.904, 2.201, 11.53], ["Si", -1.003, 7.873, 11.537], ["Si", 4.127, 2.204, 11.532], ["Ni", 7.513, 0.665, 11.549], ["Ni", -2.642, 6.328, 11.527], ["Ni", 2.488, 0.668, 11.546], ["Ni", 2.383, 6.327, 11.522], ["Ni", -0.008, -0.001, 11.536], ["Ni", -0.11, 5.656, 11.532], ["Ni", 5.023, -0.001, 11.543], ["Ni", 4.909, 5.651, 11.534], ["Rh", 2.921, 4.006, 18.642], ["Rh", 0.96, 7.556, 18.669], ["Rh", 4.716, 0.081, 18.528], ["Rh", 5.58, 5.282, 18.529], ["Rh", 3.861, 9.035, 18.787], ["Rh", 7.495, 1.173, 18.547], ["Rh", -1.791, 6.377, 18.601], ["Rh", -3.26, 10.212, 18.664], ["Rh", 0.187, 2.555, 18.679], ["Al", 3.331, 6.561, 18.625], ["Al", 1.566, 10.008, 18.602], ["Al", 5.175, 2.669, 18.662], ["Al", 6.074, 7.801, 18.741], ["Al", 9.809, 0.13, 18.756], ["Al", 7.903, 3.795, 18.645], ["Al", -1.186, 8.835, 18.737], ["Al", 2.503, 1.438, 18.571], ["Al", 0.54, 5.079, 18.542], ["Rh", 1.976, 5.777, 20.75], ["Rh", 0.241, 9.522, 20.784], ["Rh", 3.794, 2.009, 20.722], ["Rh", 4.744, 7.041, 20.788], ["Rh", 3.013, 10.798, 20.821], ["Rh", 6.523, 3.254, 20.71], ["Rh", -2.536, 8.268, 20.814], ["Rh", 1.053, 0.766, 20.794], ["Rh", -0.784, 4.496, 20.724], ["Al", 2.477, 8.282, 20.757], ["Al", 6.051, 0.74, 20.693], ["Al", 4.267, 4.548, 20.705], ["Al", 5.286, 9.56, 20.792], ["Al", 8.791, 1.983, 20.716], ["Al", 6.983, 5.76, 20.686], ["Al", -1.972, 10.792, 20.741], ["Al", 1.517, 3.276, 20.708], ["Al", -0.313, 6.985, 20.747], ["Rh", 1.115, 7.646, 22.857], ["Rh", 4.637, 0.138, 22.842], ["Rh", 2.883, 3.888, 22.833], ["Rh", 3.886, 8.906, 22.874], ["Rh", 7.393, 1.401, 22.848], ["Rh", 5.641, 5.136, 22.837], ["Rh", -3.382, 10.167, 22.868], ["Rh", 0.118, 2.644, 22.841], ["Rh", -1.651, 6.381, 22.849], ["Al", 1.634, 10.165, 22.871], ["Al", 5.141, 2.638, 22.848], ["Al", 3.37, 6.394, 22.854], ["Al", 9.657, 0.138, 22.863], ["Al", 7.904, 3.889, 22.846], ["Al", 6.139, 7.646, 22.876], ["Al", 2.389, 1.391, 22.866], ["Al", 0.614, 5.141, 22.845], ["Al", -1.133, 8.904, 22.875]]}, "run_times": ["r²SCAN relaxation of a bulk crystal, in our DFT code, 2 runs (2 to 8 atoms): 12 to 23 s each on 16 vCPUs (AMD EPYC, Intel Xeon).", "r²SCAN relaxation of the bulk crystals on their common plane lattice, in our DFT code (8 atoms): 67 s on 16 vCPUs (AMD EPYC).", "search for the stack's forms with the learned potentials PET-MAD-XS and PET-MAD, 2 runs (202 atoms): 885 to 1,455 s each on 16 vCPUs (AMD EPYC, Intel Xeon).", "r²SCAN relaxation of the stack, in our DFT code, 6 runs (200 to 204 atoms): 174 to 2,294 s each on 32 vCPUs (AMD EPYC, Intel Xeon).", "r²SCAN single point of a strained bulk crystal, in our DFT code, 2 runs (2 to 8 atoms): 65 to 82 s each on 16 vCPUs (AMD EPYC, Intel Xeon).", "r²SCAN single point, in our DFT code, 3 runs (112 to 202 atoms): 38 to 79 s each on one H100.", "r²SCAN relaxation of one of the parted halves, in our DFT code (112 atoms): 11 s on one H100.", "PBEsol relaxation of a bulk crystal, in our DFT code, 2 runs (2 to 8 atoms): 10 to 32 s each on 16 vCPUs (AMD EPYC).", "PBEsol single point, in our DFT code, 2 runs (112 to 202 atoms): 25 to 44 s each on one H100.", "RPBE relaxation of a bulk crystal, in our DFT code, 2 runs (2 to 8 atoms): 11 to 24 s each on 16 vCPUs (AMD EPYC).", "RPBE single point, in our DFT code, 2 runs (112 to 202 atoms): 38 to 43 s each on one H100.", "r²SCAN relaxation of one of the parted halves, in our DFT code (90 atoms): 106 s on 16 vCPUs (AMD EPYC).", "r²SCAN single point, in our DFT code (90 atoms): 705 s on 16 vCPUs (AMD EPYC).", "PBEsol single point, in our DFT code (90 atoms): 367 s on 16 vCPUs (AMD EPYC).", "RPBE single point, in our DFT code (90 atoms): 359 s on 16 vCPUs (AMD EPYC).", "r²SCAN transmission in our DFT code, 2 runs (388 atoms): 198 to 228 s each on one H100.", "PBEsol transmission in our DFT code (388 atoms): 178 s on one H100.", "LAK transmission in our DFT code (388 atoms): 323 s on one H100."]}